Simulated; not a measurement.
{"formula": "Ni4(PO4)3", "space_group": "I-42d", "property": "Bader charges", "method": {"name": "r²SCAN+U (U = 2.4 eV on Ni), with Bader's analysis of the density", "program": "our DFT code", "known_error": "In our tests on over 100 crystals, our DFT code's and VASP's mean charges of an element differed by 0.01 e in the median, and by about 0.3 e at most, in perchlorates, where our DFT code's match a calculation with all the electrons."}, "notes": ["Sites are numbered by element in the order of the structure's list, and are given only where an element's atoms differ by 0.05 e or more.", "A Bader charge is not an oxidation state: in a salt it's usually smaller, and in an alloy it also counts how the atoms share the space.", "Our own script averages the atoms' charges, and gives any maximum of the density on a bond between two like atoms of a non-metal or metalloid to those atoms.", "Electrons between the atoms, as in an electride, count as an atom's unless the density has a maximum there.", "The remaining notes are on the crystal's structure and ground state.", "r²SCAN+U can choose the wrong magnetic order, or give one to a crystal that really has none."], "caution": "The crystal's structure or ground state is in some doubt; see the notes after the results.", "structure": {"cell": {"a": 6.55, "c": 18.089}, "sites": [["Ni", "8c", 0, 0, 0.2265], ["Ni", "8d", 0.255, 0.25, 0.125], ["P", "4a", 0, 0, 0], ["P", "8d", 0.6507, 0.25, 0.125], ["O", "16e", 0.0027, 0.2046, 0.6891], ["O", "16e", 0.06, 0.1949, 0.043], ["O", "16e", 0.0608, 0.2242, 0.8543]], "relaxed_in": "r²SCAN+U (U = 2.4 eV on Ni)", "starting_structure": "a calculated one from the Materials Project"}, "values": {"mean_charges_e": {"Ni": 1.46, "P": 3.87, "O": -1.45}, "charges_of_unlike_sites_e": {"O1": -1.41, "O2": -1.45, "O3": -1.49}, "mean_basin_volumes_Å3": {"Ni": 8.5, "P": 2.8, "O": 12.6}}, "ground_state": {"method": "r²SCAN+U", "program": "our DFT code", "energy_above_hull_meV_per_atom": 42, "magnetic_order": "ferromagnetic", "kind_of_order_is_decided_in_this_method": false}, "notes_on_the_results": {"notes": ["The remaining notes are on the crystal's structure and ground state.", "The magnetic order is undecided, since the lowest states are too close to rank with confidence.", "The ground state's Fermi level lies about 0.2 eV below a gap of about 3.4 eV, with 2 holes between them for every 38 atoms.", "The crystal comes out as a metal with its U, which suits insulators: a U favours moments, and an order of charges or orbitals that would open a gap can be missed."]}, "run_times": {"this_property": ["Our DFT code, r²SCAN+U single point with Bader charges (38 atoms, 256 k-points, spin-polarised): 2.6 min on 16 vCPUs (AMD EPYC)."]}}